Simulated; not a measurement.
{"formula": "LaCrO3", "space_group": "Imma", "property": "magnetic ground state among collinear orders", "method": {"name": "r²SCAN+U (U = 1 eV on Cr)", "program": "dft", "known_error": "On oxides and halides with a U in our tests, it told rightly whether a magnet has a net moment or is an antiferromagnet in 158 of 184, missed measured ordered moments by 0.3 μB on average, and gave an order to 10 of 11 that really have none. Its competing phases and elements may have used any of our builds. Put on one zero, their energies agreed within 0.13 meV per atom in nine of ten, but about one magnetic run in fifty ended in another state."}, "notes": ["The moments are spins alone, and a site's is that within a sphere whose radius is about 0.4 of its atom's shortest bond.", "A measured crystal that otherwise matches it is reported with a distortion to a lower symmetry, which the calculated one lacks.", "In our tests on oxides, the gap in r²SCAN with a U missed measured ones by 0.5 eV on average, and was about as often too wide as too narrow."], "caution": "Some of these results are doubtful; see the notes after them.", "structure": {"cell": {"a": 5.476, "b": 7.748, "c": 5.544}, "sites": [["La", "4e", 0, 0.25, 0.494], ["Cr", "4a", 0, 0, 0], ["O", "4e", 0, 0.25, 0.9265], ["O", "8g", 0.25, 0.0401, 0.25]], "relaxed_in": "r²SCAN+U (U = 1 eV on Cr)", "starting_structure": "a calculated one from the Open Quantum Materials Database"}, "values": {"magnetic_order": "antiferromagnetic", "kind_of_order_is_decided_in_this_method": true, "net_moment_μB_per_formula_unit": 0.0, "site_moments_μB": {"Cr": [2.36, -2.36]}, "list_of_orders": [{"order": "the ground state's order (spins opposed in all of the Cr–Cr pairs at 3.88 Å and all at 3.90 Å)", "energy_meV_per_magnetic_atom": -65}, {"order": "spins opposed in none of the Cr–Cr pairs at 3.88 Å and all at 3.90 Å", "energy_meV_per_magnetic_atom": -49}, {"order": "spins opposed in all of the Cr–Cr pairs at 3.88 Å and half at 3.90 Å", "energy_meV_per_magnetic_atom": -44}, {"order": "spins opposed in half of the Cr–Cr pairs at 3.88 Å and half at 3.90 Å", "energy_meV_per_magnetic_atom": -34}, {"order": "parallel spins", "energy_meV_per_magnetic_atom": 0}]}, "measured": ["The measured magnetic order is antiferromagnetic, in a G-type pattern, by neutron diffraction under pressure, on a powder, for the crystal whose published structure has space group Pnma (Zhou et al., Physical Review Letters, 2011).", "The measured ordered moment of its Cr atoms is 2.8 ± 0.2 μB, for the crystal whose published structure has space group Pnma (quoted by Ong et al., Physical Review B, 2008).", "A real order can be non-collinear, or repeat over a longer distance than any of the few arrangements that are calculated.", "An ordered moment that is measured by neutrons includes the orbital part, and in an antiferromagnet is lowered by zero-point fluctuations of the spins, while a calculated one is the spin within a sphere."], "ground_state": {"method": "r²SCAN+U", "program": "dft", "energy_above_hull_meV_per_atom": 0}, "notes_on_the_results": {"notes": ["By their coarse meshes of k-points, the list's energies can be several meV off.", "Spins are opposed in all of the Cr–Cr pairs at 3.87 Å and in all at 3.90 Å. The spins form alternating (011) layers, 2.3 Å apart. The pairs that O bridges at over 140° are Cr–O–Cr at 3.87 Å (156°) and 3.90 Å (162°), all opposed.", "This is the lowest state found from eight collinear starts. The list's distances and energies, per Cr, are from rougher runs with fewer k-points, on the structure relaxed from parallel spins. With the two compared states relaxed and with the full k-points, this state lies 68 meV per Cr below parallel spins. The list leaves out further states, from −27 up."]}}